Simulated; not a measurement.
{"material": "Fd-3m LaMg₂(111) on Fm-3m PtSn₂(111)", "family": "joints between two conductors", "design": {"substrate": "PtSn2", "film": "LaMg2", "fit": 1}, "method": "One abrupt interface between two stoichiometric slabs in vacuum, at 0 K, with the film strained to the substrate. Indices are on the axes of each space group's standard setting. Each crystal was relaxed beforehand in r²SCAN+rVV10 in VASP. The learned potential PET-MAD ranked its faces and endings, and with D3 chose the arrangement, and but for magnetic metals and some other magnets set the film's thinning and inner displacements and each slab's far face, which DFT holds as they are. r²SCAN+rVV10 in our DFT code (PAW, 480 eV, dipole correction) relaxed up to 6 Å on each side of the interface, and the same atoms of each slab alone, for up to three pairs of endings. The values are those of the pair with the highest work of separation less the cost of its two cuts, which is the potential's less what the bare slabs gain in DFT.", "check_against_measurements": {"summary": "The works were compared with published values for 30 pairs. The 6 pairs of solid elements, whose values rest on estimated surface energies, were 0.27 J/m² off (root mean square), but the 24 of a metal on a carbide, nitride or boride, mostly measured as liquid drops and then raised by 28% (the median by which the solid metals' calculated surface energies exceed their liquids' measured surface tensions), were 1.3 J/m² too high on average, and their differences hardly beat predicting none (1.15 against 1.26 J/m²). The work functions of 41 faces, nearly all of elements, were 0.31 eV off, and 0.11 eV too low on average. Works between other compounds, and the distance, are unchecked. About a fifth of the library was added after this comparison: most of its magnets, ordered alloys and semimetals, every crystal of over 24 atoms, and those with Pr, Nd or a noble gas.", "properties": {"work of separation": {"bar": "missed, with an error in a change of 1.18 J/m², against a bar of 0.45 and 1.44 for predicting no change", "least_change_taken_as_resolved": "1.45 J/m²"}, "contact potential": {"bar": "missed, with an error in a change of 0.41 eV, against a bar of 0.30 and 0.82 for predicting no change", "least_change_taken_as_resolved": "0.45 eV"}}}, "warnings": ["Nothing tests how far the two crystals would react in time, or whether this interface could be grown. Other faces, endings or oxygen contents can give very different values."], "substrate": {"formula": "PtSn2", "space_group": "Fm-3m", "lattice_lengths_A": [6.455, 6.455, 6.455], "face": "(111)", "cells_in_the_ending": 1, "outer_planes_before_relaxing": "Sn, Pt at 0.9 Å, Sn at 1.9 Å", "on_the_relaxed_bare_face": "each element's outermost atom lies at a depth of 0.0 Å for Sn and 1.1 Å for Pt", "bare_work_function_eV": 4.32}, "film": {"formula": "LaMg2", "space_group": "Fd-3m", "lattice_lengths_A": [8.759, 8.759, 8.759], "face": "(111)", "cells_in_the_ending": 1, "outer_planes_before_relaxing": "La, Mg at 0.6 Å, La at 1.3 Å", "on_the_relaxed_bare_face": "each element's outermost atom lies at a depth of 0.0 Å for La and 0.4 Å for Mg", "note": "The lattice lengths are the unstrained crystal's, and the bare levels the strained film's.", "bare_work_function_eV": 3.12}, "fit": "4 cells of LaMg₂(111) on 7 of PtSn₂(111), with [01-1] along [2-31], in 126.3 Å² and 156 atoms; the film is strained by −2.5% and −2.5% in the plane and +1.8% along its normal", "values": {"work_of_separation_J_per_m2": 1.98, "shortest_distance_across_A": 2.97, "contact_potential_eV": -1.2}, "standard_errors": {}, "definitions": {"work_of_separation_J_per_m2": "The energy to part the interface into two relaxed slabs, with the film still strained.", "shortest_distance_across_A": "The shortest distance between an atom of the substrate and one of the film.", "contact_potential_eV": "The film's work function less the substrate's, on the bare faces that join."}, "search": ["the learned potential PET-MAD, with D3's dispersion, relaxed 32 placings of 2 pairs of endings, and has a work of separation of 2.10 J/m² for this one", "PtSn₂ ends, before relaxing and in one cell of its face, in Sn, Pt at 0.9 Å, Sn at 1.9 Å", "LaMg₂ ends, before relaxing and in one cell of its face, in La, Mg at 0.6 Å, La at 1.3 Å"], "other_endings": ["in the same DFT with LaMg₂ ending in Mg₃, La at 1.9 Å, Mg at 2.5 Å, which ranks 0.36 J/m² behind: contact potential −0.44 eV and work of separation 1.61 J/m², with a bare work function of 3.88 eV for LaMg₂ and Mg–Pt nearest across (its joined cell's furthest atom, of Sn, moved 2.69 Å; less sure, for a rearranged joined cell and the start of a reaction or of mixing)"], "bonding": "shortest distance across 2.97 Å (Mg–Sn, the film's atom first); contacts within 1.17 times their covalent radii and 0.7 Å of both atoms' shortest: Mg–Sn 5.5 per nm² at 2.97–3.08 Å, La–Sn 17.4 per nm² at 3.00–3.76 Å, La–Pt 8.7 per nm² at 3.19–3.95 Å", "structure": {"cell_A": [[-2.282, 11.858, 0.0], [-9.129, -7.906, 0.0], [0.0, 0.0, 43.2]], "symbols": "Sn Pt Sn Sn Pt Sn Sn Pt Sn Sn Pt Sn Sn Pt Sn Sn Pt Sn Sn Pt Sn Sn Pt Sn Sn Pt Sn Sn Pt Sn Sn Pt Sn Sn Pt Sn Sn Pt Sn Sn Pt Sn Sn Pt Sn Sn Pt Sn Sn Pt Sn Sn Pt Sn Sn Pt Sn Sn Pt Sn Sn Pt Sn Sn Pt Sn Sn Pt Sn Sn Pt Sn Sn Pt Sn Sn Pt Sn Sn Pt Sn Sn Pt Sn Mg Mg Mg La Mg La Mg Mg Mg La Mg La Mg Mg Mg La Mg La Mg Mg Mg La Mg La Mg Mg Mg La Mg La Mg Mg Mg La Mg La Mg Mg Mg La Mg La Mg Mg Mg La Mg La Mg Mg Mg La Mg La Mg Mg Mg La Mg La Mg Mg Mg La Mg La Mg Mg Mg La Mg La", "substrate_atoms": 84, "positions_from_the_learned_potential_A": [[-6.85, -1.33, 7.59], [-6.85, -3.96, 8.69], [-4.56, -2.64, 9.47], [-6.85, -3.95, 11.4], [-4.56, -2.64, 12.32], [-6.85, -1.32, 13.25], [-4.56, -2.64, 15.11], [-6.87, -1.32, 16.02], [-6.83, -3.95, 16.98], [-6.87, -1.29, 18.77], [-6.8, -3.93, 19.79], [-4.57, -2.52, 20.66], [-9.13, 2.62, 7.59], [-9.13, -0.01, 8.69], [-6.84, 1.31, 9.47], [-9.13, -0.0, 11.4], [-6.85, 1.32, 12.32], [-9.13, 2.64, 13.25], [-6.85, 1.32, 15.11], [-9.13, 2.64, 16.04], [-9.16, -0.0, 17.0], [-9.18, 2.62, 18.8], [-9.2, 0.09, 19.86], [-6.75, 1.26, 20.65], [-4.57, 2.62, 7.59], [-4.56, -0.01, 8.69], [-2.28, 1.31, 9.47], [-4.56, -0.0, 11.4], [-2.28, 1.32, 12.32], [-4.56, 2.64, 13.25], [-2.28, 1.32, 15.11], [-4.56, 2.66, 16.02], [-4.56, -0.0, 16.83], [-4.53, 2.65, 18.77], [-4.57, 0.0, 19.55], [-2.38, 1.27, 20.65], [-6.85, 6.58, 7.59], [-6.85, 3.94, 8.69], [-4.56, 5.26, 9.47], [-6.85, 3.95, 11.4], [-4.56, 5.27, 12.32], [-6.85, 6.59, 13.25], [-4.56, 5.27, 15.11], [-6.84, 6.58, 16.04], [-6.86, 3.94, 16.98], [-6.81, 6.57, 18.8], [-6.86, 3.91, 19.79], [-4.48, 4.98, 20.76], [-9.13, -5.28, 7.59], [-2.28, 11.85, 8.69], [-9.13, 5.26, 9.47], [-2.28, 11.86, 11.4], [-9.13, 5.27, 12.32], [-9.13, -5.27, 13.25], [-9.13, 5.27, 15.11], [-9.13, -5.27, 16.04], [-0.01, 0.02, 16.98], [-9.13, -5.21, 18.8], [-0.04, 0.04, 19.79], [-9.13, 5.28, 20.54], [-2.28, 6.58, 7.59], [-2.28, 3.94, 8.69], [-9.13, -2.64, 9.47], [-2.28, 3.95, 11.4], [-9.13, -2.64, 12.32], [-2.28, 6.59, 13.25], [-9.13, -2.64, 15.11], [-2.28, 6.59, 16.05], [-2.27, 3.98, 16.99], [-2.28, 6.6, 18.91], [-2.17, 3.97, 19.85], [-8.91, -2.41, 20.77], [-2.28, -1.33, 7.59], [-4.56, 7.9, 8.69], [-2.28, 9.22, 9.47], [-4.56, 7.9, 11.4], [-2.28, 9.22, 12.32], [-2.28, -1.32, 13.25], [-2.28, 9.22, 15.11], [-2.26, -1.34, 16.02], [-4.55, 7.88, 17.0], [-2.29, -1.35, 18.78], [-4.61, 7.81, 19.85], [-2.59, 9.31, 20.78], [-5.14, 2.95, 35.61], [-7.41, 0.98, 35.61], [-2.27, 1.96, 35.61], [-4.56, -0.01, 33.74], [-6.84, 2.63, 33.11], [-3.42, 3.29, 32.56], [-8.55, 2.31, 30.59], [-6.27, 4.28, 30.59], [-5.7, 1.32, 30.59], [-3.42, 3.3, 28.62], [-4.56, -0.0, 28.01], [-6.79, 2.64, 27.44], [-1.69, 3.59, 25.32], [-3.95, 1.7, 25.56], [-4.45, 4.71, 25.37], [-6.58, 2.84, 23.49], [-3.21, 3.21, 22.79], [-4.56, 0.02, 22.77], [-8.56, -6.93, 35.61], [-1.7, -0.99, 35.61], [-7.98, 3.93, 35.61], [-10.27, 1.96, 33.74], [-1.14, 0.65, 33.11], [-9.13, 5.27, 32.56], [-2.85, 0.33, 30.59], [-0.57, 2.31, 30.59], [-2.28, 11.2, 30.59], [-9.12, 5.27, 28.62], [-10.26, 1.98, 28.01], [-1.17, 0.61, 27.44], [-7.38, 5.66, 25.65], [-9.66, 3.56, 25.64], [-8.06, -5.27, 25.65], [-1.1, 0.32, 23.49], [-9.13, 5.27, 23.53], [-9.3, 2.56, 22.17], [-4.0, -2.98, 35.61], [-6.27, -4.94, 35.61], [-3.41, 7.89, 35.61], [-5.7, 5.92, 33.74], [-5.7, -3.3, 33.11], [-4.56, 9.22, 32.56], [-7.41, -3.62, 30.59], [-5.13, -1.65, 30.59], [-6.84, 7.25, 30.59], [-4.56, 9.23, 28.62], [-5.7, 5.93, 28.01], [-5.75, -3.24, 27.44], [-2.83, 9.41, 25.38], [-5.18, 7.57, 25.33], [-3.4, -1.38, 25.56], [-6.01, -3.17, 23.51], [-4.76, 9.08, 22.8], [-6.7, 6.47, 22.17], [-9.7, -1.01, 35.61], [-2.85, 4.94, 35.61], [-6.83, -2.0, 35.61], [-9.13, -3.97, 33.74], [-2.28, 6.58, 33.11], [-7.98, -0.66, 32.56], [-3.99, 6.26, 30.59], [-1.71, 8.23, 30.59], [-1.14, 5.27, 30.59], [-7.98, -0.66, 28.62], [-9.12, -3.95, 28.01], [-2.28, 6.59, 27.37], [-6.34, -0.32, 25.56], [-8.7, -2.26, 25.37], [-9.1, 0.7, 25.32], [-2.28, 6.6, 22.58], [-8.01, -0.43, 22.8], [-9.11, -5.07, 22.18]], "relaxed_positions_A": [[-6.85, -1.33, 7.59], [-6.85, -3.96, 8.69], [-4.56, -2.64, 9.47], [-6.85, -3.95, 11.4], [-4.56, -2.64, 12.32], [-6.85, -1.32, 13.25], [-4.56, -2.64, 15.11], [-6.87, -1.32, 16.01], [-6.83, -3.95, 16.98], [-6.88, -1.3, 18.79], [-6.83, -3.97, 19.77], [-4.59, -2.57, 20.68], [-9.13, 2.62, 7.59], [-9.13, -0.01, 8.69], [-6.84, 1.31, 9.47], [-9.13, -0.0, 11.4], [-6.85, 1.32, 12.32], [-9.13, 2.64, 13.25], [-6.85, 1.32, 15.11], [-9.13, 2.64, 16.04], [-9.16, -0.0, 17.0], [-9.17, 2.62, 18.81], [-9.18, 0.09, 19.83], [-6.76, 1.28, 20.68], [-4.57, 2.62, 7.59], [-4.56, -0.01, 8.69], [-2.28, 1.31, 9.47], [-4.56, -0.0, 11.4], [-2.28, 1.32, 12.32], [-4.56, 2.64, 13.25], [-2.28, 1.32, 15.11], [-4.54, 2.66, 16.02], [-4.56, -0.01, 16.86], [-4.53, 2.62, 18.8], [-4.57, -0.02, 19.57], [-2.35, 1.22, 20.69], [-6.85, 6.58, 7.59], [-6.85, 3.94, 8.69], [-4.56, 5.26, 9.47], [-6.85, 3.95, 11.4], [-4.56, 5.27, 12.32], [-6.85, 6.59, 13.25], [-4.56, 5.27, 15.11], [-6.84, 6.59, 16.04], [-6.84, 3.94, 16.99], [-6.83, 6.56, 18.81], [-6.86, 3.92, 19.78], [-4.47, 4.96, 20.79], [-9.13, -5.28, 7.59], [-2.28, 11.85, 8.69], [-9.13, 5.26, 9.47], [-2.28, 11.86, 11.4], [-9.13, 5.27, 12.32], [-9.13, -5.27, 13.25], [-9.13, 5.27, 15.11], [-9.12, -5.26, 16.05], [-0.0, 0.01, 16.98], [-9.13, -5.25, 18.81], [-0.01, 0.01, 19.77], [-9.13, 5.25, 20.61], [-2.28, 6.58, 7.59], [-2.28, 3.94, 8.69], [-9.13, -2.64, 9.47], [-2.28, 3.95, 11.4], [-9.13, -2.64, 12.32], [-2.28, 6.59, 13.25], [-9.13, -2.64, 15.11], [-2.28, 6.6, 16.04], [-2.26, 3.98, 17.01], [-2.29, 6.58, 18.9], [-2.18, 3.92, 19.84], [-8.94, -2.42, 20.77], [-2.28, -1.33, 7.59], [-4.56, 7.9, 8.69], [-2.28, 9.22, 9.47], [-4.56, 7.9, 11.4], [-2.28, 9.22, 12.32], [-2.28, -1.32, 13.25], [-2.28, 9.22, 15.11], [-2.25, -1.33, 16.01], [-4.54, 7.88, 17.01], [-2.3, -1.36, 18.79], [-4.64, 7.79, 19.85], [-2.59, 9.26, 20.78], [-5.15, 2.93, 35.71], [-7.42, 0.97, 35.71], [-2.28, 1.94, 35.71], [-4.57, -0.03, 33.84], [-6.85, 2.61, 33.2], [-3.43, 3.28, 32.66], [-8.56, 2.29, 30.69], [-6.28, 4.26, 30.69], [-5.71, 1.3, 30.69], [-3.43, 3.28, 28.72], [-4.57, -0.02, 28.11], [-6.81, 2.6, 27.52], [-1.69, 3.61, 25.39], [-3.95, 1.68, 25.61], [-4.44, 4.71, 25.41], [-6.59, 2.82, 23.56], [-3.26, 3.19, 22.85], [-4.59, -0.02, 22.76], [-8.57, -6.95, 35.71], [-1.72, -1.01, 35.71], [-7.99, 3.92, 35.71], [-10.28, 1.94, 33.84], [-1.15, 0.63, 33.2], [-9.14, 5.25, 32.66], [-2.86, 0.31, 30.69], [-0.58, 2.29, 30.69], [-2.29, 11.18, 30.69], [-9.14, 5.25, 28.72], [-10.27, 1.96, 28.11], [-1.18, 0.62, 27.51], [-7.36, 5.64, 25.7], [-9.68, 3.54, 25.7], [-8.06, -5.25, 25.7], [-1.1, 0.36, 23.59], [-9.13, 5.25, 23.58], [-9.33, 2.49, 22.22], [-4.01, -3.0, 35.71], [-6.28, -4.96, 35.71], [-3.42, 7.87, 35.71], [-5.71, 5.9, 33.84], [-5.71, -3.32, 33.2], [-4.57, 9.2, 32.66], [-7.42, -3.64, 30.69], [-5.14, -1.67, 30.69], [-6.85, 7.23, 30.69], [-4.57, 9.21, 28.72], [-5.71, 5.91, 28.11], [-5.71, -3.26, 27.51], [-2.82, 9.39, 25.42], [-5.15, 7.56, 25.4], [-3.41, -1.38, 25.61], [-5.98, -3.17, 23.58], [-4.71, 9.13, 22.86], [-6.65, 6.46, 22.22], [-9.71, -1.02, 35.71], [-2.86, 4.92, 35.71], [-6.85, -2.01, 35.71], [-9.14, -3.98, 33.84], [-2.29, 6.56, 33.2], [-8.0, -0.68, 32.66], [-4.0, 6.24, 30.69], [-1.72, 8.22, 30.69], [-1.15, 5.25, 30.69], [-7.99, -0.68, 28.72], [-9.13, -3.97, 28.11], [-2.28, 6.59, 27.5], [-6.33, -0.31, 25.61], [-8.7, -2.26, 25.42], [-9.12, 0.68, 25.39], [-2.29, 6.57, 22.67], [-8.0, -0.5, 22.86], [-9.12, -5.04, 22.22]], "largest_force_eV_per_A": 0.021}, "run_times": ["structure search with the learned potential PET-MAD and D3 (156 atoms): 308 s on 16 vCPUs (AMD EPYC).", "r²SCAN+rVV10 relaxation of a slab in our DFT code, 5 runs (72 to 156 atoms): 153 to 1,234 s each on 16 vCPUs (Intel Xeon).", "r²SCAN+rVV10 single point of a slab in our DFT code, 2 runs (156 atoms): 430 to 590 s each on 60 vCPUs (Intel Xeon).", "r²SCAN+rVV10 single point of a slab in our DFT code, 3 runs (72 to 84 atoms): 259 to 429 s each on 16 vCPUs (Intel Xeon)."]}